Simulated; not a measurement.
{"step": "CH2C(O)CH2O* → CH2C(O)CHO* + H*", "face": "Cu(111)", "about": "Part of a network of reactions for the thermal atomic layer deposition of Cu on itself. The slab was cut from the crystal at rev-vdW-DF2's lattice (a = 3.608 Å), and is 6.2 Å thick, with its lowest 50% of atoms held. In rev-vdW-DF2's tests of this slab with Cl, CO and an adatom, a finer k-mesh than the energies' moved an energy of adsorption by up to 0.02 eV (1.4%), a wider cell (where the site was the same) by 0.03 eV (2.2%), and more held layers by 0.04 eV (3.0%), where the percentages are of those energies' mean size.", "method": "Plane-wave PAW DFT in our DFT code. rev-vdW-DF2 made the structures and vibrations, from starts that learned potentials proposed, and r²SCAN+rVV10, optB88-vdW and RPBE are single points on those structures. optB88-vdW is close kin to rev-vdW-DF2, so their agreement shows little, and RPBE has no dispersion, so it binds large fragments too weakly. A star marks what is adsorbed. Each fragment is alone in its cell on a clean face, where a film that grows is crowded and rough. Energies are electronic, with no zero-point energy unless they say so. The slab is Cu64, with its lowest 32 atoms held, in a cell of 0.90 nm² by 22.5 Å, with a dipole correction. Its k-mesh is 2×2 shifted for structures and 4×4 shifted for energies, which are extrapolated from a Gaussian smearing of 0.2 eV. Each energy had a search for lower electronic states. rev-vdW-DF2's also tested for a magnet, and the other methods have spin only where it found one. Wavenumbers are with the slab held still, so by the reduced mass the stretch of a bond to one of its atoms is too low, by up to about half where that atom is much the lighter. Reactants and products are each at their lowest found, and apart, from runs that aren't among those timed here. Atoms count as bonded within 1.22 times the sum of their covalent radii plus 0.1 Å, and hollows of different stacking aren't told apart.", "search": "The learned potential PET-MAD began 18 scans and 40 guesses with the bonds half made, and refined the lowest, which it also tried at 24 other places. Another learned potential climbed from 32 copies of the lowest tops. DFT tried 3 of the lowest paths, and a lower one may exist. Moves between sites and conformers are taken to be faster than the step. One calculator jumped between all these structures, which is the likely cause of any warning on its trajectory's energy.", "known_errors": ["Against 15 barriers of small molecules on Ru, Rh, Ir and NiAl, derived from measurements (three are those of functionals that match molecular beams, one of them RPBE), the mean absolute error was 0.41 eV (46% of the mean size) in rev-vdW-DF2, 0.50 (55%) in r²SCAN+rVV10, 0.35 (39%) in optB88-vdW and 0.16 (18%) in RPBE. On average rev-vdW-DF2 put the 7 from the gas 0.56 eV (77%) too low, the 5 splittings on the surface 0.29 eV (31%) too low and the 3 recombinations 0.28 eV (22%) too high. In rev-vdW-DF2, 29 differences between them of over 0.2 eV (0.87 on average) were 58% off, and 86% had the right sign. So rev-vdW-DF2 missed our pass mark (0.2 eV and 25%, with differences under 50% off and 85% right in sign). RPBE met it. Trends between faces are barely tested. No measured case had a halogen, a precursor or a large ligand, or was on Mo or a silicide.", "A random 162 steps were searched again on PET-MAD alone, about three times as hard and from another seed. In rev-vdW-DF2 its top was over 0.1 eV lower (about 14% of a typical barrier) in 24, and that much higher in 11. Only 10 of the lower ones were converged saddles that lead to the products, and those were at most 0.5 eV lower.", "As a test of the program alone, VASP made r²SCAN+rVV10 single points on the same structures for 1099 steps of smaller fragments without spin. Its barriers differed from our DFT code's by a mean 0.004 eV (0.6% of their mean size), and by at most 0.03."], "outcome": "The top is a saddle that was converged on DFT's forces, with a negative curvature along its mode. DFT relaxations from its two sides gave the structures before and after it. Those could stop at 0.05 eV/Å, so either may be a shelf and no true minimum.", "top_above_the_reactants_eV": {"rev-vdW-DF2": 1.01, "r²SCAN+rVV10": 1.08, "optB88-vdW": 1.09, "RPBE": 0.97, "range": "0.12 eV, 12% of their mean size (0.08 eV without RPBE)"}, "reaction_energy_eV": {"rev-vdW-DF2": 0.4, "r²SCAN+rVV10": 0.51, "optB88-vdW": 0.39, "RPBE": 0.06, "range": "0.45 eV, 132% of their mean size (0.12 eV without RPBE)", "signs": "agree"}, "rates": {"about": "By transition-state theory, at kT/h over the highest in free energy of the top and the two sides, with no tunnelling, diffusion or count of equivalent paths. Where two fragments meet, a constant is per site, and is to be multiplied by both coverages. The adsorbate's atoms vibrate harmonically on a rigid slab, with imaginary modes and those under 50 cm⁻¹ raised to that, which understates the entropy of what is loosely bound.", "°C": [200, 300, 400], "forward": {"rev-vdW-DF2_zero_point_change_to_the_top_eV": -0.2, "rev-vdW-DF2_prefactor_over_the_top_at_300_°C_per_s": "1.5e+13", "log10_rate_constant_per_s": {"rev-vdW-DF2": [4.4, 6.0, 7.1], "r²SCAN+rVV10": [3.7, 5.4, 6.6], "optB88-vdW": [3.6, 5.3, 6.5], "RPBE": [4.9, 6.4, 7.5], "range": [1.3, 1.1, 1.0], "range_without_RPBE": [0.8, 0.7, 0.6]}}, "backward": {"rev-vdW-DF2_zero_point_change_to_the_top_eV": -0.06, "rev-vdW-DF2_prefactor_over_the_top_at_300_°C_per_s": "2.3e+12", "log10_rate_constant_per_s": {"rev-vdW-DF2": [6.4, 7.5, 8.2], "r²SCAN+rVV10": [6.9, 7.9, 8.6], "optB88-vdW": [5.5, 6.7, 7.6], "RPBE": [3.3, 4.9, 6.1], "range": [3.6, 3.0, 2.5], "range_without_RPBE": [1.4, 1.2, 1.0]}}}, "in_rev-vdW-DF2": {"apart": {"CH2C(O)CH2O*": "C to 1 Cu; O to 1 Cu; O to 3 Cu", "CH2C(O)CHO*": "O to 3 Cu; O to 1 Cu", "H*": "H to 3 Cu"}, "along_the_path": {"before": {"eV_against_the_top_on_the_structures_mesh": -0.95, "parting_C6–H7_Å": 1.1, "bonded": "C to 1 Cu; O to 1 Cu; O to 3 Cu"}, "top": {"eV_against_the_top_on_the_structures_mesh": 0.0, "parting_C6–H7_Å": 1.63, "bonded": "C to 1 Cu (×2); O to 1 Cu (×2); H to 1 Cu"}, "after": {"eV_against_the_top_on_the_structures_mesh": -0.38, "parting_C6–H7_Å": 2.7, "bonded": "C to 1 Cu (×3); O to 1 Cu (×2); H to 3 Cu"}}, "at_the_top": {"bonds_to_the_slab_Å": {"C1–Cu(s)": [2.09], "O5–Cu(s)": [2.02], "C6–Cu(s)": [2.32], "H7–Cu(s)": [1.64], "O9–Cu(s)": [2.03]}, "own_bonds_Å": {"C1–H2": 1.09, "C1–H3": 1.09, "C1–C4": 1.42, "C4–O5": 1.3, "C4–C6": 1.52, "C6–H8": 1.11, "C6–O9": 1.31}, "bader_charge_e": -1.02, "bader_charges_e": {"C1": -0.17, "H2": 0.06, "H3": 0.05, "C4": 0.69, "O5": -1.12, "C6": 0.65, "H7": -0.15, "H8": 0.07, "O9": -1.1}, "work_function_eV": {"clean": 5.02, "with_it": 4.88}, "d_band_centre_of_the_bonded_atoms_when_clean_eV": -2.44, "largest_move_of_a_slab_atom_Å": 0.12, "wavenumbers_cm-1": "818i 63 73 100 233 263 292 309 410 467 520 602 653 722 838 850 977 988 1198 1222 1296 1334 1418 1425 2898 3021 3112", "structure_Å": "C1 0.00 0.00 2.15; H2 -0.96 -0.35 2.52; H3 0.29 1.01 2.46; C4 1.06 -0.94 2.06; O5 2.31 -0.62 2.00; C6 0.69 -2.41 2.15; H7 1.79 -3.19 1.23; H8 1.22 -2.91 2.99; O9 -0.53 -2.83 1.90; Cu(s) -0.08 -0.03 0.07; Cu(s) 2.62 -0.06 0.09; Cu(s) 1.31 -2.33 -0.08; Cu(s) -1.33 -2.33 0.10"}}, "run_times": ["a search for a fragment's poses with the learned potential PET-MAD (73 atoms): 492 s on 16 vCPUs (Intel Xeon).", "a search for a step's saddles with the learned potential PET-MAD (73 atoms): 1,054 s on 16 vCPUs (Intel Xeon).", "rev-vdW-DF2 search for a saddle and its ends in our DFT code, with the learned potential PET-MAD choosing the steps (73 atoms): 853 s on 16 vCPUs (AMD EPYC).", "rev-vdW-DF2 relaxation of a slab in our DFT code (64 atoms): 33 s on 16 vCPUs (AMD EPYC).", "rev-vdW-DF2 single point on a slab in our DFT code, with a search for lower electronic states, 3 runs (64 to 73 atoms): 61 to 485 s each on 16 vCPUs (AMD EPYC, Intel Xeon).", "r²SCAN+rVV10 single point on a slab in our DFT code, with a search for lower electronic states, 2 runs (64 to 73 atoms): 156 to 384 s each on 16 vCPUs (AMD EPYC, Intel Xeon).", "optB88-vdW single point on a slab in our DFT code, with a search for lower electronic states, 2 runs (64 to 73 atoms): 51 to 110 s each on 16 vCPUs (AMD EPYC).", "RPBE single point on a slab in our DFT code, with a search for lower electronic states, 2 runs (64 to 73 atoms): 42 to 99 s each on 16 vCPUs (AMD EPYC, Intel Xeon).", "searches for saddles and their ends with a learned potential, and not DFT (73 atoms): 22 s on one shared H100.", "rev-vdW-DF2 force constants of an adsorbate by finite differences in our DFT code, 2 runs (73 atoms): 412 to 587 s each on 16 vCPUs (AMD EPYC, Intel Xeon)."]}